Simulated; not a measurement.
{"formula": "Zn3FeCr8Se16", "space_group": "R3m", "property": "band gap", "method": {"name": "HSE06, without phonons or spin–orbit coupling", "program": "dft", "known_error": "In our tests on 44 magnetic insulators of 3d metals, HSE06 missed the measured gap, mostly an edge of absorption, by 0.7 eV on average, and was usually too wide."}, "notes": ["Whether the gap is direct is left open, since the calculated cell is nearly 2 copies of a smaller one, whose bands it folds together.", "HSE06 can open a false gap in a magnetic chalcogenide, pnictide or intermetallic compound of V, Cr, Fe, Co or Ni that is really a metal, or make a real gap far too wide: in one of our tests three times the measured one.", "The remaining notes are on the crystal's structure and ground state.", "r²SCAN's large moments can open a gap in a chalcogenide or pnictide of Fe, Co or Ni that is really a metal, as FeSe is, though a real gap may also be over twice as wide.", "r²SCAN can choose the wrong magnetic order, or give one to a crystal that really has none."], "values": {"band_gap_eV": 1.25, "gap_type": null, "least_direct_gap_eV": null}, "structure": {"cell": {"a": 7.446, "c": 36.474}, "sites": [["Zn", "3a", 0, 0, 0], ["Zn", "3a", 0, 0, 0.125], ["Zn", "3a", 0, 0, 0.5001], ["Fe", "3a", 0, 0, 0.625], ["Cr", "3a", 0, 0, 0.3122], ["Cr", "3a", 0, 0, 0.8126], ["Cr", "9b", 0.1669, 0.8331, 0.3958], ["Cr", "9b", 0.1671, 0.8329, 0.896], ["Se", "3a", 0, 0, 0.1922], ["Se", "3a", 0, 0, 0.4328], ["Se", "3a", 0, 0, 0.692], ["Se", "3a", 0, 0, 0.9328], ["Se", "9b", 0.1541, 0.8459, 0.7693], ["Se", "9b", 0.155, 0.845, 0.2694], ["Se", "9b", 0.1795, 0.8205, 0.0223], ["Se", "9b", 0.1793, 0.8207, 0.5225]], "relaxed_in": "r²SCAN", "starting_structure": "a calculated one from the Materials Project"}, "ground_state": {"method": "r²SCAN", "program": "dft", "energy_above_hull_meV_per_atom": 0, "band_gap_eV": 0.28, "magnetic_order": "ferrimagnetic"}, "run_times": {"this_property": ["HSE06 single point with band energies (28 atoms, 15 k-points, bands at 6 k-points, spin-polarised): 3.2 min on 32 vCPUs (AMD EPYC)."]}}